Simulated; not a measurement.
{"formula": "Cr6GaSi", "space_group": "Pm-3", "property": "Bader charges", "method": {"name": "r²SCAN, with Bader's analysis of the density", "program": "our DFT code", "known_error": "In our tests on over 100 crystals, our DFT code's and VASP's mean charges of an element differed by 0.01 e in the median, and by about 0.3 e at most, in perchlorates, where our DFT code's match a calculation with all the electrons."}, "notes": ["A Bader charge is not an oxidation state: in a salt it's usually smaller, and in an alloy it also counts how the atoms share the space.", "Our own script averages the atoms' charges, and gives any maximum of the density on a bond between two like atoms of a non-metal or metalloid to those atoms.", "Electrons between the atoms, as in an electride, count as an atom's unless the density has a maximum there.", "The remaining notes are on the crystal's structure and ground state.", "r²SCAN puts the magnetic metals Cr, Fe and Co too low in energy beside many of their compounds, so one that has been made can seem unstable, most of all where that element is among its competing phases.", "r²SCAN can give a metal moments that are too large, or that the real one lacks, and can choose the wrong order."], "caution": "The crystal's structure or ground state is in some doubt; see the notes after the results.", "structure": {"cell": {"a": 4.631}, "sites": [["Cr", "6f", 0.2556, 0, 0.5], ["Ga", "1a", 0, 0, 0], ["Si", "1b", 0.5, 0.5, 0.5]], "relaxed_in": "r²SCAN", "starting_structure": "a calculated one, made by putting other elements into a structure from the Materials Project or the Crystallography Open Database and relaxing it with the learned potential PET-OMat"}, "values": {"mean_charges_e": {"Cr": 0.28, "Ga": -0.7, "Si": -1.0}, "mean_basin_volumes_Å3": {"Cr": 11.5, "Ga": 14.7, "Si": 15.7}}, "ground_state": {"method": "r²SCAN", "program": "our DFT code", "energy_above_hull_meV_per_atom": 74, "magnetic_order": "antiferromagnetic"}, "notes_on_the_results": {"notes": ["The remaining notes are on the crystal's structure and ground state.", "In its magnetic order, a distortion strains the crystal by up to 1.0%, which is averaged out in the structure that is given."]}, "run_times": {"this_property": ["Our DFT code, r²SCAN single point with Bader charges (8 atoms, 896 k-points, spin-polarised): 64 s on 16 vCPUs (AMD EPYC)."]}}